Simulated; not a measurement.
{"formula": "GaVO4", "space_group": "C2/m", "property": "point defect", "of": {"defect": "F on O's site", "site": ["O", "4i", 0.3712, 0, 0.3046]}, "method": {"name": "HSE06 supercell at one k-point, with the atoms held where r²SCAN left them after a search in PBEsol, and corrected for its size", "program": "VASP 6.6.1, with our DFT code for the band gap and the permittivities, and pydefect 0.10.1 for the correction"}, "notes": ["Only the nearest neighbours are listed, so longer bonds may be left out.", "In such a compound of V, HSE06's gap may be too wide as well as too narrow, and the levels' depths err with it.", "The remaining notes are on the crystal's structure and ground state.", "In our tests on thirteen oxides of pentavalent V, the gap in r²SCAN was from 13% narrower than the measured one to 30% wider, and more often wider."], "caution": "Some of these results are doubtful; see the notes after them.", "structure": {"cell": {"a": 12.028, "b": 3.615, "c": 6.548, "beta": 107.58}, "sites": [["Ga", "4i", 0.1991, 0, 0.3076], ["V", "4i", 0.0996, 0, 0.7348], ["O", "4i", 0.0488, 0, 0.3491], ["O", "4i", 0.1366, 0, 0.9978], ["O", "4i", 0.2557, 0, 0.6515], ["O", "4i", 0.3712, 0, 0.3046]], "relaxed_in": "r²SCAN", "starting_structure": "a calculated one from the Alexandria database"}, "values": {"host_band_gap_eV": 3.71, "stable_charges": [1, 0], "further_charges_may_be_stable": true, "transition_levels": [{"charges": "+1/0", "above_valence_band_eV": 2.56, "below_conduction_band_eV": 1.15}]}, "ground_state": {"method": "r²SCAN", "program": "our DFT code", "energy_above_hull_meV_per_atom": 24, "magnetic_order": "none"}, "notes_on_the_results": {"notes": ["Charges from +1 to −1 were calculated, in a supercell of 96 atoms whose images lie 9.8 Å apart. There, at one mean-value k-point, away from Γ, VASP relaxed twelve defect structures with PBEsol, and then, with r²SCAN, the best at each charge that the defect held. A relaxation stops, often at its first step in the second functional, once it is predicted to gain under 4 meV more in the first or 8 meV in the second, and that gain is counted. One that runs out of steps may have up to 50 meV left. The size correction (after Kumagai and Oba) uses a static permittivity of 16 to 75 by axis. Of three sites it is on the one that is lowest at a charge of +1, by 0.13 and 0.26 eV in PBEsol. Its other charges were started only there, and on another site its levels may differ. Of the four sites that O has, only three were calculated.", "VASP then ran HSE06 on three of the defect's structures and on the perfect cell, with the atoms held. Those are the states that were stable in r²SCAN or might become so, and the hybrid hasn't tested any other charge. The valence-band top is the perfect cell's highest level, moved by r²SCAN's step from its k-point to the true top, and the gap of 3.7 eV is HSE06's by our DFT code.", "As the Fermi level rises through the gap, the defect's charge goes from +1 to 0. (+1/0) lies 2.56 eV above the valence-band top and 1.15 eV below the conduction-band bottom. No negative state was found to be stable in the gap (but no starting structure put a second electron into the first one's distortion).", "Counting from the valence-band top, the study from r²SCAN's energies, in the same gap, has (+1/0) at 2.92 eV. That study's energy at a charge of 0 isn't plain r²SCAN's, whose self-interaction tends to spread a carrier. The trapped electron's energy is taken from its orbital, as calculated in the same structure without that carrier.", "At a charge of +1, it has 2 V at 2.00 Å and 1 Ga at 2.24 Å, where O had 2 V at 1.87 Å and 1 Ga at 2.08 Å. At a charge of 0, with one unpaired electron and 82% of the atoms' spin on one V, it has 2 V at 1.96 to 2.00 Å and 1 Ga at 2.27 Å, where O had 2 V at 1.87 Å and 1 Ga at 2.08 Å.", "At a charge of 0, HSE06 leaves a force of 1.2 eV/Å, net of any in the perfect cell, on an atom, so that state might gain up to some tenths of an eV by relaxing. With self-interaction taken out, the study in r²SCAN traps an electron 0.79 eV from the conduction-band bottom, at a charge of 0. Methods can differ by half an eV or more on such a carrier, even on one structure.", "At a charge of −1 the extra electrons spread widely from each of the search's usual starting structures that settled in PBEsol, whose conduction band lies too low. A DX centre isn't ruled out.", "The remaining notes are on the crystal's structure and ground state.", "The crystal lies 24 meV per atom above another structure of this formula, one built by analogy with a form of InVO₄, in space group Cmcm."], "on_the_method": {"known_error": "Twenty donors' levels were 0.13 eV from measured ones on average, but the eight deeper than 0.1 eV were 0.3 off and the worst 1.2."}}, "run_times": {"this_property": ["Our DFT code, r²SCAN single point (12 atoms, 80 k-points): 9 s on 4 vCPUs (Intel Xeon).", "Our DFT code, HSE06 single point with band energies (12 atoms, 80 k-points, bands at 7 k-points): 1.8 min on 16 vCPUs (Intel Xeon).", "Our DFT code, r²SCAN single point with band energies (12 atoms, 196 k-points, bands at 4 k-points): 8 s on 4 vCPUs (Intel Xeon).", "Our DFT code, r²SCAN DFPT Γ-point phonons, permittivity and Born charges with their ground state (12 atoms, 108 k-points, further k-points of its own for the field's response): 27 s on 16 vCPUs (AMD EPYC).", "pydefect, finite-size charge corrections, 15 runs: 2 to 6 s each on 4 vCPUs, summing to 54 s.", "Its runs, timed or not, include those on the perfect crystal, and the semilocal search for the defect's structures."]}}